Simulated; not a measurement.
{"formula": "Ca2Co2Ge2N", "space_group": "C2/m", "property": "electric field gradients and quadrupole couplings", "method": {"name": "r²SCAN", "program": "dft", "known_error": "In our tests on 74 crystals, none a known magnet or with a U, 83 quadrupole couplings lay typically 10% from the measured ones, but small ones can be far off, and in four salts with nearly degenerate d orbitals Fe's Mössbauer splittings were mostly 1.6 to 3 times too large."}, "notes": ["The gradients are for atoms at rest. Vzz is the tensor's principal value of largest size. A coupling is the size of eQVzz/h, for the isotope's tabulated quadrupole moment Q (Stone, IAEA, INDC(NDS)-0833, 2021).", "The gradients are those of the magnetic state, whose order, uneven filling of the orbitals or slight distortion can give a site a gradient or an asymmetry that the structure's symmetry forbids. Where it makes a site's atoms differ, the largest is given. An NQR line leaves out the hyperfine field of that order, which would split it.", "The remaining notes are on the crystal's structure and ground state.", "r²SCAN can give a metal moments that are too large, or that the real one lacks, and can choose the wrong order.", "r²SCAN puts the magnetic metals Cr, Fe and Co too low in energy beside many of their compounds, so this crystal's energy above the hull may be too high."], "caution": "Some of these results are doubtful; see the notes after them.", "values": {"sites": {"Ca": {"Vzz_1e21_V_per_m2": -0.87, "asymmetry": 0.61, "isotope": "43Ca", "quadrupole_coupling_size_MHz": 0.861, "highest_NQR_line_MHz": 0.177}, "Co": {"Vzz_1e21_V_per_m2": 3.37, "asymmetry": 0.66, "Vzz_axis": "at 32° to its shortest bond (to N)", "isotope": "59Co", "quadrupole_coupling_size_MHz": 34.2, "highest_NQR_line_MHz": 6.98}, "Ge": {"Vzz_1e21_V_per_m2": 9.12, "asymmetry": 0.19, "isotope": "73Ge", "quadrupole_coupling_size_MHz": 43.2, "highest_NQR_line_MHz": 7.18}, "N": {"Vzz_1e21_V_per_m2": -2.13, "asymmetry": 0.53, "isotope": "14N", "quadrupole_coupling_size_MHz": 1.05, "highest_NQR_line_MHz": 0.93}}}, "structure": {"cell": {"a": 10.87, "b": 3.901, "c": 6.962, "beta": 129.24}, "sites": [["Ca", "4i", 0.4404, 0, 0.7139], ["Co", "4i", 0.19, 0, 0.0795], ["Ge", "4i", 0.1589, 0, 0.7084], ["N", "2a", 0, 0, 0]], "relaxed_in": "r²SCAN", "starting_structure": "a calculated one from the Alexandria database"}, "ground_state": {"method": "r²SCAN", "program": "dft", "energy_above_hull_meV_per_atom": 18, "magnetic_order": "antiferromagnetic"}, "notes_on_the_results": {"notes": ["By Löwdin's projections, Co's d orbitals hold 7.76 electrons, and dxy + dx²−y² − (dxz + dyz)/2 − dz² is +0.29, with z along the axis of Vzz. These counts move charge from anions to cations, so they compare only between sites with like neighbours, and to about 0.03 electron. A positive imbalance makes Vzz more positive, but uneven p orbitals, which aren't counted, often outweigh it.", "At Ca, Ge and N, a coarser mesh of k-points may change the gradient by up to a quarter, or by 0.04 × 10²¹ V/m² where it is small.", "The remaining notes are on the crystal's structure and ground state.", "In its magnetic order, a distortion shifts atoms by up to 0.02 Å, which is averaged out in the structure that is given."]}, "run_times": {"this_property": ["r²SCAN single point with electric field gradients, 2 runs (14 atoms, spin-polarised): 2.2 min (420 k-points) and 2.5 min (896 k-points) on 16 vCPUs (AMD EPYC).", "r²SCAN single point (14 atoms, 480 k-points, spin-polarised): 1.9 min on 16 vCPUs (AMD EPYC).", "Together these used 1.7 vCPU-hours."]}}